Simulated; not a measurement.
{"material": "amorphous C₅₅Si₂₇N₁₁H₇ at 2.098 g/cm³", "nominal_atomic_percent": {"C": 55.0, "H": 7.0, "N": 11.0, "Si": 27.0}, "how_its_cells_were_made": "Learned potentials (NEPs) cooled 6 melts of about 106 atoms (starting temperature 3900 to 4000 K) at 8.6 to 35 K/ps, at the stated density. Of several coolings of each, the amorphous one of lowest energy was annealed by the learned potential PET-MAD. The amorphous ones were 3 from NEP89. VASP, in r²SCAN+rVV10 without spin, then relaxed each glass's atoms at 0 K. Springs hindered gas molecules from forming while it was hot, and where there is Si they also hinder any O from bonding to C or H. The density is an input. So fast a quench leaves far more dangling bonds than a real film has, and the composition may really crystallise or unmix.", "cell": "Number 3 of 3. One cell's values scatter about the glass's.", "atoms_in_the_cell": {"C": 59, "H": 7, "N": 13, "Si": 29}, "structure": {"method": "A learned potential's quench, last relaxed in r²SCAN+rVV10 by our DFT code.", "cubic_cell_side_angstrom": 11.066, "positions_angstrom": {"C": [[4.69, 10.9, 7.08], [2.58, 2.03, 4.61], [0.74, 8.82, 8.76], [4.25, 6.97, 1.07], [4.09, 2.4, 6.37], [4.43, 5.24, 6.75], [0.94, 1.8, 7.64], [6.45, 8.6, 5.11], [7.22, 2.05, 7.23], [0.12, 3.74, 5.31], [0.3, 9.33, 10.02], [8.74, 8.19, 4.37], [0.29, 8.88, 1.54], [3.48, 5.17, 10.65], [1.13, 4.71, 10.75], [4.06, 0.11, 5.79], [6.65, 0.78, 2.93], [7.46, 8.5, 4.04], [6.85, 9.01, 6.35], [9.74, 4.68, 0.02], [10.1, 5.24, 7.18], [10.15, 8.71, 2.21], [3.48, 1.35, 5.62], [4.04, 2.92, 9.0], [4.22, 3.44, 5.51], [1.47, 7.45, 8.81], [6.97, 1.84, 3.46], [10.85, 4.77, 10.24], [3.86, 10.09, 4.75], [4.16, 1.81, 10.03], [1.66, 2.64, 8.36], [7.6, 3.0, 4.07], [3.29, 9.72, 2.4], [5.1, 4.63, 5.71], [4.25, 10.14, 3.28], [4.56, 0.64, 9.49], [3.17, 6.36, 0.34], [6.3, 3.6, 8.81], [0.05, 1.51, 1.13], [10.68, 4.44, 6.31], [3.12, 4.57, 3.7], [0.68, 8.67, 0.15], [2.35, 4.41, 10.09], [5.95, 5.49, 0.07], [5.56, 6.42, 1.04], [6.14, 2.65, 7.81], [5.11, 3.9, 9.43], [4.88, 4.87, 10.4], [3.24, 3.39, 4.44], [8.3, 1.6, 6.83], [10.05, 8.57, 3.71], [2.56, 3.38, 9.04], [9.04, 7.37, 5.63], [8.42, 6.37, 1.63], [4.66, 2.23, 7.71], [1.95, 5.31, 3.12], [4.67, 0.78, 8.06], [7.07, 8.71, 2.62], [0.1, 0.63, 8.13]], "H": [[7.41, 6.02, 7.49], [7.27, 4.01, 9.06], [2.78, 9.93, 4.77], [8.31, 2.62, 4.81], [8.21, 3.49, 3.28], [2.4, 1.51, 3.66], [3.93, 2.0, 0.0]], "N": [[8.45, 8.57, 10.82], [6.27, 5.68, 3.65], [8.4, 8.27, 8.4], [8.86, 10.92, 9.28], [6.14, 9.49, 9.16], [3.6, 5.69, 7.46], [10.79, 0.91, 0.18], [9.68, 10.03, 6.74], [5.45, 9.94, 0.78], [4.01, 7.21, 4.14], [4.28, 8.17, 6.98], [1.09, 9.48, 5.91], [3.54, 8.98, 10.46]], "Si": [[8.4, 5.79, 6.4], [5.96, 10.23, 2.4], [1.59, 9.23, 2.8], [0.2, 10.14, 4.52], [10.54, 11.01, 9.82], [7.98, 5.57, 11.02], [0.29, 9.92, 7.35], [10.64, 7.01, 4.82], [6.79, 6.77, 2.39], [8.56, 8.28, 1.43], [10.01, 5.35, 1.77], [10.85, 6.07, 8.81], [0.82, 1.99, 5.6], [1.35, 5.67, 1.31], [2.82, 7.3, 7.46], [4.91, 10.07, 10.23], [5.5, 9.31, 7.55], [9.34, 0.41, 7.64], [2.21, 7.85, 10.49], [0.16, 4.94, 3.81], [6.91, 4.6, 4.9], [7.86, 9.5, 9.49], [4.59, 8.42, 5.21], [2.31, 7.18, 3.7], [8.62, 8.71, 6.79], [4.61, 5.63, 4.1], [1.43, 7.75, 5.74], [8.92, 7.26, 9.66], [4.11, 8.85, 1.04]]}}, "density": {"method": "It's an input.", "g_per_cm3": 2.1}, "pressure": {"method": "The static pressure at that density, in r²SCAN+rVV10 by our DFT code.", "known_error": "It was within 1.5 GPa of VASP's in 19 films. It depends on the quench, and isn't a prediction of a deposited film's stress.", "gpa": -1.5}, "thermal_conductivity": {"method": "Calculated by the harmonic theory of Allen and Feldman, in r²SCAN+rVV10 without spin, by our plane-wave PAW DFT code. That relaxed the cell's atoms again at its volume, to 0.003 eV/Å, and found its force constants by perturbation theory, at 500 eV and the k-point (¼, ¼, ¼). They were interpolated to 4×4×4 wavevectors. The long-ranged forces of the Born charges are left out in this cell, where the filled and empty levels at that k-point, which may be a defect's, lie within 0.5 eV, and the levels there are smeared by 0.05 eV. A mode's diffusivity sums its couplings to the others by the heat flux, and we gave that sum's delta function a Gaussian's standard deviation of 1.8 meV, which is four spacings of the lower half of the modes. The modes have Bose–Einstein statistics, and the structure is frozen at every temperature. Anharmonicity, the long free paths of sound waves, any electrons' heat and a film's interfaces are left out.", "known_error": "It failed its check, and can read far too low. For 17 films of silicon nitride, silicon and carbon at room temperature, it gave a median 0.7 of the measured value, and 0.4 to 1.0 for eight in ten. It told them apart no better than one constant does. Hydrogenated silicon came out at a third of the measured value, and a bulk diamond-like carbon at under a tenth. Three carbon films read 0.8 to 1.5 at room temperature, and 0.4 to 0.9 at 100 K.", "cautions": ["Some of these results are doubtful; see the notes after them."], "at_300_k_w_per_m_k": 0.872, "along_x_y_and_z_at_300_k_w_per_m_k": [0.924, 0.768, 0.922], "by_temperature_w_per_m_k": {"100 K": 0.361, "150 K": 0.556, "200 K": 0.699, "250 K": 0.8, "300 K": 0.872, "400 K": 0.961, "500 K": 1.01, "600 K": 1.04}, "notes_on_the_results": {"cautions": ["In this cell, halving or doubling the Gaussian changes the value at 100 K by 11%."]}}, "notes_on_the_results": {"remarks": ["3 of the 6 melts ended with crystallites or stacked layers, and are left out."]}, "run_times": ["r²SCAN+rVV10 relaxation, perturbation theory and Allen–Feldman sums in our DFT code (108 atoms): 576 s on 16 vCPUs (AMD EPYC)."]}